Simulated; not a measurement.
{"formula": "BaIr2Si2", "space_group": "P2_1/c", "property": "orbital make-up of the electronic states", "method": {"name": "r²SCAN, with Löwdin's projections of the states", "program": "our DFT code", "known_error": "In our tests on 61 crystals, our DFT code and VASP agreed within 0.05 eV on a centre and 1 point on a share nine times in ten, but another choice of orbitals often changes a share by 10 to 60% of itself, and typically moves a centre by 0.1 eV, or by 0.3 for an early metal's d and 0.7 for a metal's p."}, "notes": ["Our DFT code projects the states on free atoms' orbitals, made orthogonal by Löwdin's method, and our own script averages over energy, so counts and shares are approximate.", "A shell's centre is the mean energy of the middle 80% of its filled states, over all its element's atoms, and its marks are the means around their 10% and 90% points. Its count includes its share of the bonds, so a formally empty shell has one too.", "Energies are from the Fermi level, and states are counted down to −12 eV, or −17 for Ba 5p and Si 3p. A shell may have gaps between its marks, so its centre is a mean and needn't be a level. Weight in a distant band can pull a mark far out, and the centre too.", "Densities of states are of both spins, and are converged to about 5%, except beside narrow peaks and in dips. Those at the Fermi level are averaged over about 0.1 eV, so beside a steep edge they take in its tail.", "The rest of the states lies in shells that aren't named, such as most elements' outer s, or in no orbital, as between the atoms. Most metals' empty p shells aren't projected on, so their neighbours' counts and shares take in part of that weight.", "The empty d shell of Ba is projected on for the shares, and not for the counts.", "The d shell of Ba is wide enough to take in part of the neighbours' states, so its weight at the Fermi level can be too high.", "These states are calculated without spin–orbit coupling, which would split Ba 5p and Ir 5d."], "values": {"filled_shells": {"Ba 5p": {"electrons_per_atom": 6.0, "centre_eV": -13.42, "lower_mark_eV": -13.7, "upper_mark_eV": -12.3}, "Ir 5d": {"electrons_per_atom": 8.2, "centre_eV": -3.26, "lower_mark_eV": -5.8, "upper_mark_eV": -1.5}, "Si 3p": {"electrons_per_atom": 2.9, "centre_eV": -3.86, "lower_mark_eV": -7.1, "upper_mark_eV": -1.0}}, "states_at_the_fermi_level_per_eV_per_atom": 0.31, "mean_states_per_eV_per_atom_in_ranges_from_the_fermi_level": {"−1.5 to 0 eV": 0.42, "−0.3 to 0 eV": 0.32, "0 to 0.3 eV": 0.25, "0 to 1.5 eV": 0.35}, "shares_at_the_fermi_level_percent": {"Ir 5d": 36, "Si 3p": 26, "Ba 5d": 21, "the rest": 17}, "states_at_the_fermi_level_per_eV_per_atom_of_its_element": {"Ba 5d": 0.32, "Ir 5d": 0.28, "Si 3p": 0.2}}, "structure": {"cell": {"a": 7.922, "b": 6.726, "c": 7.725, "beta": 91.83}, "sites": [["Ba", "4e", 0.2345, 0.1175, 0.497], ["Ir", "4e", 0.1377, 0.6671, 0.6705], ["Ir", "4e", 0.3788, 0.6046, 0.3858], ["Si", "4e", 0.0736, 0.5801, 0.3718], ["Si", "4e", 0.4366, 0.6489, 0.6864]], "relaxed_in": "r²SCAN", "starting_structure": "a calculated one from the Materials Project"}, "ground_state": {"method": "r²SCAN", "program": "our DFT code", "energy_above_hull_meV_per_atom": 0, "magnetic_order": "none"}, "notes_on_the_results": {"notes": ["Within 1.5 eV of the Fermi level the density of states, per eV and atom and averaged over about 0.1 eV, is highest (0.68) at −1.10 eV. Within 1.5 eV of the Fermi level it is lowest (0.20) at −0.55 eV."]}, "run_times": {"this_property": ["Our DFT code, r²SCAN single point with density of states, 2 runs (20 atoms, 150 k-points, 810-point k-mesh for the density of states): 80 s to 2.2 min each on 16 vCPUs.", "Of these, the runs added for the analysis of the shells (methods run: r²SCAN) used 21 vCPU-minutes.", "Of these, the runs added for the analysis of the Fermi level (methods run: r²SCAN) used 35 vCPU-minutes.", "A calculation may also rest on runs that weren't added for it."]}}